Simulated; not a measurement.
{"formula": "Mg6Ga3Sn", "space_group": "P2_1/c", "property": "relaxed structure and formation energy", "method": {"name": "r²SCAN", "program": "dft", "known_error": "On alloys and other crystals with few anions or none in our tests, it missed measured formation enthalpies by 0.05 eV per atom and volumes by 1.5% on average. Its competing phases and elements may have used any of our builds. Put on one zero, their energies agreed within 0.13 meV per atom in nine of ten, but about one magnetic run in fifty ended in another state."}, "notes": ["The values with spin–orbit coupling rest on a further run, with no atom moved. All the others leave it out.", "The hull is built from a list of measured and predicted phases of these elements, in the same method. Most of those were relaxed by a learned potential and then loosely by DFT, which in a few left the potential's cell as it was.", "The states at the Fermi level are averaged over about 0.1 eV.", "A label such as Mg1 counts that element's sites, in the structure's order.", "The formation energy is relative to hcp Mg, α-Ga and grey Sn.", "Our list of phases has no other structure of this formula, so none was compared.", "r²SCAN puts grey tin, the reference for Sn, about 0.1 eV per atom too far below white tin, the metal (against the real difference in Mehl et al., arXiv:2010.07168). So a metal's formation energy can be about 0.1 eV too high for each Sn atom, as our fit to measured intermetallics also finds, with a wide scatter. That changes its energy above the hull only where elemental Sn is a competing phase."], "caution": "Some of these results are doubtful; see the notes after them.", "values": {"formation_energy_eV_per_atom": -0.071, "energy_above_hull_meV_per_atom": 122, "cohesive_energy_eV_per_atom": 2.28, "band_gap_eV": 0.0, "states_at_fermi_level_per_eV_per_atom": 0.24, "unenhanced_sommerfeld_coefficient_mJ_per_K2_per_mol_of_atoms": 0.57, "density_g_per_cm3": 3.69, "volume_Å3_per_atom": 21.32, "magnetic_order": "none", "formation_energy_with_spin_orbit_eV_per_atom": -0.072, "band_gap_with_spin_orbit_eV": 0.0, "states_at_fermi_level_with_spin_orbit_per_eV_per_atom": 0.24, "dimensions_of_bonding": 3, "is_polar": false, "nearest_neighbours_Å": {"Mg–Ga": 2.72, "Ga–Ga": 2.74, "Mg–Sn": 2.85}, "neighbours": {"Mg1": "4 Ga (3 at 2.83 to 2.90 and 1 at 3.31 Å), 1 Sn at 2.99 Å and 7 Mg at 3.22 to 3.44 Å", "Mg2": "3 Ga (1 at 2.72, 1 at 2.78 and 1 at 2.97 Å), 1 Sn at 2.85 Å and 7 Mg at 3.07 to 3.32 Å", "Mg3": "3 Ga (1 at 2.75, 1 at 2.81 and 1 at 3.10 Å), 1 Sn at 2.95 Å and 5 Mg at 3.12 to 3.44 Å", "Ga1": "6 Mg (2 at 2.72, 2 at 2.75 and 2 at 2.83 Å) and 2 Ga at 2.74 Å", "Ga2": "1 Ga at 2.74 Å, 7 Mg at 2.78 to 3.31 Å and 1 Sn at 2.93 Å", "Sn": "6 Mg (2 at 2.85, 2 at 2.95 and 2 at 2.99 Å) and 2 Ga at 2.93 Å"}, "lowest_mixture_of_other_formulas": [{"formula": "MgGa", "space_group": "Cmcm", "share_of_atoms": 0.4, "formation_energy_eV_per_atom": -0.173, "structure_is_by_analogy": true}, {"formula": "Mg2Ga", "space_group": "P-62c", "share_of_atoms": 0.3, "formation_energy_eV_per_atom": -0.154, "structure_is_from": "the Materials Project"}, {"formula": "Mg2Sn", "space_group": "Fm-3m", "share_of_atoms": 0.3, "formation_energy_eV_per_atom": -0.26, "structure_is_from": "the Materials Project"}], "energy_above_that_mixture_meV_per_atom": 122}, "structure": {"cell": {"a": 8.241, "b": 5.748, "c": 12.083, "beta": 131.83}, "sites": [["Mg", "4e", 0.0924, 0.2599, 0.7411], ["Mg", "4e", 0.213, 0.0966, 0.5488], ["Mg", "4e", 0.4042, 0.5923, 0.5961], ["Ga", "2a", 0, 0, 0], ["Ga", "4e", 0.2302, 0.7012, 0.2372], ["Sn", "2d", 0.5, 0, 0.5]], "relaxed_in": "r²SCAN", "before_relaxation": {"source": "a calculated one from the Alexandria database", "space_group": "P2_1/c", "cell": {"a": 8.103, "b": 6.372, "c": 11.645, "beta": 133.76}, "sites": [["Mg", "4e", 0.0756, 0.1982, 0.7474], ["Mg", "4e", 0.2282, 0.1288, 0.5639], ["Mg", "4e", 0.3889, 0.6076, 0.5666], ["Ga", "2a", 0, 0, 0], ["Ga", "4e", 0.2575, 0.6932, 0.2406], ["Sn", "2d", 0.5, 0, 0.5]]}}, "notes_on_the_results": {"notes": ["DFT reaches this structure both by itself and after a learned potential has taken the relaxation's first steps. No distortion of lower symmetry was looked for, except any that an order of spins or orbitals brings, so the crystal may be unstable against one.", "The crystal's relaxation moved far from the starting structure.", "No moments survive from a start with parallel spins."]}, "run_times": {"relaxation_and_ground_state": ["The learned potential PET-MAD, first guess at the structure, which DFT may not use (20 atoms): 17 s on 4 vCPUs (AMD EPYC).", "r²SCAN single point, 2 runs (20 atoms, 24 k-points, spin-polarised): 44 s each on 4 vCPUs (Intel Xeon).", "r²SCAN single point, 6 runs (20 atoms): from 8 s (90 k-points, spin-polarised, light settings) to 67 s (216 k-points) on 16 vCPUs, summing to 2.1 min.", "r²SCAN relaxation, 6 runs (20 atoms): from 10 s (48 k-points, 2 steps) to 1.9 min (216 k-points, 11 steps) on 16 vCPUs (Intel Xeon), summing to 4.3 min.", "r²SCAN single point with band energies (20 atoms, 120 k-points, bands at 164 k-points): 12 s on 16 vCPUs (AMD EPYC).", "r²SCAN single point with density of states (20 atoms, 48 k-points, 384-point k-mesh for the density of states): 19 s on 16 vCPUs (Intel Xeon).", "r²SCAN+SOC single point with density of states (20 atoms, 48 k-points, 384-point k-mesh for the density of states): 1.7 min on 16 vCPUs (Intel Xeon).", "Together these used 2.4 vCPU-hours."]}}